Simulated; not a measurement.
{"formula": "C13H11Cl2CuN3OS", "space_group": "P-1", "property": "refractive index and optical absorption", "method": {"name": "r²SCAN+rVV10 by independent particles, moved to HSE06's gap, without excitons, local fields, phonons or spin–orbit coupling", "program": "dft", "known_error": "We have no test on magnets, and in our tests on 54 other crystals with direct gaps over 1.2 eV, it missed the refractive index measured below the gap by 3% on average."}, "notes": ["The onsets share the error of HSE06's gap. In our tests on nine magnetic oxides of copper, HSE06's gap was always wider than the measured one, by 1.4 eV on average.", "Coordinates of k are in the reciprocal axes of the conventional cell.", "The remaining notes are on the crystal's structure and ground state.", "r²SCAN binds monovalent Cu in halides too weakly against divalent Cu and the metal, by 0.3 to 0.5 eV for each Cu atom in our tests against measurement. So it makes the real CuCl, CuBr and CuI unstable, and halides with less Cu too stable.", "Without a U, the gap in r²SCAN+rVV10 of a compound with moments on an open d shell can be several times too narrow.", "r²SCAN+rVV10 can choose the wrong magnetic order, or give one to a crystal that really has none."], "caution": "Some of these results are doubtful; see the notes after them.", "structure": {"cell": {"a": 7.615, "b": 9.152, "c": 11.239, "alpha": 108.93, "beta": 91.65, "gamma": 105.39}, "sites": [["Cu", "2i", 0.3332, 0.2449, 0.1125], ["C", "2i", 0.0478, 0.4954, 0.7037], ["C", "2i", 0.0889, 0.5873, 0.8313], ["C", "2i", 0.2252, 0.0037, 0.4731], ["C", "2i", 0.2082, 0.0543, 0.6016], ["C", "2i", 0.1868, 0.4506, 0.637], ["C", "2i", 0.2812, 0.8577, 0.0814], ["C", "2i", 0.2699, 0.6378, 0.8861], ["C", "2i", 0.2921, 0.8719, 0.419], ["C", "2i", 0.3138, 0.8092, 0.2831], ["C", "2i", 0.2554, -0.0264, 0.6769], ["C", "2i", 0.3404, 0.7915, 0.496], ["C", "2i", 0.3215, 0.842, 0.6238], ["C", "2i", 0.3642, 0.5082, 0.6986], ["O", "2i", 0.349, 0.6809, 0.2357], ["N", "2i", 0.2893, 0.902, 0.2101], ["N", "2i", 0.3144, 0.7189, 0.0184], ["N", "2i", 0.4074, 0.6053, 0.8205], ["H", "2i", 0.0161, 0.3811, 0.1109], ["H", "2i", 0.0917, 0.5418, 0.3416], ["H", "2i", 0.1846, 0.0678, 0.4166], ["H", "2i", 0.1574, 0.157, 0.6437], ["H", "2i", 0.27, 1.0125, 0.2536], ["H", "2i", 0.1603, 0.3752, 0.5377], ["H", "2i", 0.2416, 0.0144, 0.777], ["H", "2i", 0.3514, 0.6578, 0.073], ["H", "2i", 0.3941, 0.6905, 0.4543], ["H", "2i", 0.3612, 0.7807, 0.6831], ["H", "2i", 0.5212, 0.5174, 0.3499], ["S", "2i", 0.2304, 0.9742, 1.0014], ["Cl", "2i", 0.2383, 0.2583, 0.2994], ["Cl", "2i", 0.2545, 0.3102, 0.9499]], "relaxed_in": "r²SCAN+rVV10", "starting_structure": "a measured one from the Crystallography Open Database"}, "values": {"refractive_index_at_long_wavelengths": 1.86, "electronic_permittivity": 3.46, "refractive_index_at_589_nm": 1.95, "refractive_index_at_589_nm_by_polarisation": {"nearly perpendicular to the bc plane": 1.75, "at 33° from b": 2.01, "at 51° from c": 2.08}, "birefringence_at_long_wavelengths": 0.286, "birefringence_at_589_nm": 0.329, "abbe_number": null, "onset_of_direct_absorption_at_1_per_μm_eV": 2.43, "onset_above_band_gap_eV": 0.18, "onset_of_direct_absorption_at_10_per_μm_eV": 4.3, "direct_absorption_at_589_nm_per_μm": 0, "efficiency_of_an_ideal_solar_cell_0.5_μm_thick_by_direct_absorption_percent": 13.1}, "ground_state": {"method": "r²SCAN+rVV10", "program": "dft", "energy_above_hull_meV_per_atom": 259, "magnetic_order": "ferromagnetic", "kind_of_order_is_decided_in_this_method": false}, "notes_on_the_results": {"notes": ["Every transition is moved up by 1.34 eV, which makes the least direct gap 2.27 eV, as in HSE06. The band gap in HSE06 is 2.25 eV, and without phonons nothing is absorbed between the two.", "The transition across r²SCAN+rVV10's least direct gap, at the zone-boundary point k = (0, 0.5, 0), is forbidden or nearly so: its Kane energy 2|p|²/m is under 0.01 eV. The first transition at that point whose mean Kane energy is 1 eV or more lies 2.60 eV higher.", "Some polarisation reaches 1 per μm at 2.28 eV, and each has done so by 2.70 eV. But they don't all reach it at once until 3.37 eV.", "Up to 9 eV, the mean ε₂, smoothed by 0.1 eV, has peaks of 0.58 at 2.7 eV, 3.1 at 4.9 eV, 2.6 at 5.8 eV and 3.4 at 6.4 eV.", "The mean index rises by 0.0357 from 656 to 486 nm, for an Abbe number of 26.8, which doesn't count, since the crystal absorbs at or near those wavelengths.", "Sunlight (AM1.5G) offers 9.8 mA/cm² above the band gap of 2.25 eV, of which a film 500 nm thick on a mirror, with no reflection at its front, absorbs 7.3. With only the radiative loss of a perfect absorber with that gap, a film's efficiency would be 13.1%. That is as uncertain as the absorption near the edge.", "The shift exceeds the gap that it corrects, so the strength of the absorption near the edge is uncertain. Where that absorption is strong, the index is uncertain too, even at long wavelengths. In a magnet one shift for all transitions is crude, and those within an ion's own shell, which colour many such crystals, are missing. Local fields, which are strong in a molecule or a molecular ion, would lower the index most along its bonds, and can halve the birefringence, though they hardly changed a carbonate's.", "The remaining notes are on the crystal's structure and ground state.", "The crystal's relaxation moved far from the starting structure.", "Its volume ends 6% smaller than in the measured structure from which it began. The calculation leaves out thermal and zero-point expansion.", "The magnetic order is undecided, since the lowest states are too close to rank with confidence.", "The gap depends on the order: in r²SCAN+rVV10 and on the same k-points, another state, with opposed spins and no net moment, has a gap that is 0.10 eV wider."]}, "run_times": {"this_property": ["HSE06 single point with band energies (64 atoms, 12 k-points, bands at 8 k-points, spin-polarised): 2.3 min on 32 vCPUs (Intel Xeon).", "r²SCAN+rVV10 single point with independent-particle optics (64 atoms, 64 k-points, 288 bands, k·p interpolation between the k-points, spin-polarised): 9.3 min on 16 vCPUs (Intel Xeon).", "r²SCAN+rVV10 single point with independent-particle optics (64 atoms, 64 k-points, 1 k-point for the optics, 78 empty bands, spin-polarised): 3.5 min on 16 vCPUs (Intel Xeon).", "Together these used 4.6 vCPU-hours."]}}